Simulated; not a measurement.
{"property": "capture of carriers at a defect's level", "host": "α-Al₂O₃", "formula": "Al2O3", "space_group": "R-3c", "defect": "C on a site of Al next to Cl on a site of O", "symbol": "C_Al–Cl_O", "level": "(-1/-2)", "method": "Every value is calculated by DFT, and not measured, in our plane-wave PAW DFT code. Each is under its method's name: the screened hybrid HSE06; DD-r²SCAN, which is r²SCAN with a share of 1/ε∞ = 0.322 of unscreened exact exchange; the middle-range hybrid HISS; or plain r²SCAN, whose gap is too narrow. The cell has 190 sites, on r²SCAN's lattice, with one mean-value k-point and smooth cutoffs centred on 510 eV (HSE06 and HISS) and 540 eV (DD-r²SCAN and r²SCAN). Each charge's start came from a search of many sites, shapes and spins in r²SCAN and HSE06, on an earlier build. HSE06 relaxed those starts. To find two states that a downhill path joins, one charge's structure is then given the other charge and relaxed. Each method relaxed both states at those spins, and followed each along the line through the minima, with closed shells kept unpolarised. Lower electronic states were searched for at both minima's structures, and not at the other points. The points take a looser SCF tolerance than the default, which moved a test's energy by under 0.2 meV. Where the carrier leaves its orbital on the defect, the difference of the two curves is extended as a straight line. Levels have Kumagai and Oba's correction (Phys. Rev. B 89, 195205), and count from that method's own band edges. The ions beyond the cell are added, as a second vibration that a point charge displaces, to the relaxation energies, Huang–Rhys factors, light, barriers and cross-sections. Cross-sections follow Alkauskas, Yan and Van de Walle (Phys. Rev. B 90, 075202), on each method's anharmonic curves. All take HSE06's electron–phonon coupling with the bands within 26 meV of the edge, uncorrected for the cell's charge, and a point charge's Sommerfeld factor at HSE06's harmonic mean mass. That analysis is by our own code. There is no spin–orbit coupling, dispersion term, vibrational entropy or narrowing of the gap by vibrations.", "lab_check": {"result": "This kind missed most of the marks that were set before it was compared with measurements. Only its levels passed. The figures are HSE06's, mostly for Si, Ge and GaN, and no gate oxide or silicon nitride was checked.", "levels": "Passed in HSE06 and DD-r²SCAN, and missed in the other two. 55 of 57 were found, and missed by 0.13 eV on average (10% of the gap), and by up to 0.67. DD-r²SCAN's missed by 0.13, HISS's by 0.18 and r²SCAN's by 0.28. Differences within a host missed by 0.14 eV, which is 90% of their mean size, though those over 0.2 eV had the right sign in 93% of pairs. The only three in oxides (Ga₂O₃ and ZnO) were all about 0.4 eV too shallow (34 to 71% of their depth). HSE06's gaps of GaN and AlN are 8% too narrow, and the other hybrids' 5 to 16% too wide. Oxides' gaps may be further off.", "relaxation_energies": "Missed. 20 were too large by 0.17 eV on average (53% of the measured mean), as an offset and not a factor, and the other hybrids' were larger still. In GaN about 0.07 eV of that comes from how the measured ones are defined. Changes within a host were good to 28%, and those over 0.1 eV had the right sign in 96% of pairs. Ten phonon energies were 37% too low, largely as they leave out the ions beyond the cell.", "light": "Missed. All 16 energies were too low, by 0.45 eV on average (17%; DD-r²SCAN's missed by 12% and HISS's by 11%) and by up to 1.3 in ZnO, though changes over 0.2 eV within a host all had the right sign. Ten widths in GaN were within 11% on average, but their order was unreliable.", "cross_sections": "Missed badly. 30 of 44 got a value. The 16 that release under three times their relaxation energy were off by a median factor of 10, and by up to 10⁵. The other 14 were off by a median factor of about 6,000, and by up to 10¹⁰ or more, nearly all too low, as were all 7 at attractive centres.", "barriers": "Missed. The cross-sections' own had a value for only 11, which missed by 0.02 eV on average, or as much as their size. Of the 16 classical barriers on the curves, 8 were under 0.1 eV, and the rest were 0.12 to 2.3 eV. So a high barrier or a small cross-section here doesn't show that the real capture is slow."}, "known_error": "A random sample, of 69 levels of 25 defects, was repeated in HSE06 in a cell about twice as large, at one k-point. In gaps over 2 eV the levels moved by 0.3% of the gap on average, the relaxation energies by 1.5% of their mean and the barriers by 5% of theirs. In narrower gaps those were 1.3%, 7% and 27%, the last mostly in a few cases. Cross-sections typically moved under twofold, but at worst by over 10⁵ (in Ge). By the later, fuller set of those repeats, about one in nine distances between the minima, and one in seven Huang–Rhys factors, moved by 10% or more. Searching 26 crossings in all coordinates changed their barriers by about 20% of their mean, and lowered 5 by over 0.1 eV. In a small cell, VASP's HSE06 repeated 172 sums of the two relaxation energies to 0.3% of their mean in the wider gaps, and to 0.5% in the narrower. In one more it ended in another electronic state, and was 55% higher. A barrier that rests on an extended curve is rough. Searching 61 defects again, with three times the random moves, found a lower state at 7 of their 183 stable charges (4%).", "definitions": "Q is the mass-weighted distance along the straight line from the higher charge's minimum (x = 0) to the lower's (x = 1). A charge's relaxation energy is its energy at the other's structure above its own minimum. Its phonon energy is from the cell's curvature along Q about that minimum, and its Huang–Rhys factor counts the phonons in its relaxation. A barrier on the curves is the least classical energy at which the two states meet, with the carrier at its band's edge. Tunnelling or a crossing off the line can make a real activation energy far lower, and a repulsive centre's field adds to it. Marcus's is (released − λ)²/4λ, for the mean relaxation energy λ, where the two are within twofold. A capture is inverted if it releases more than the final charge's relaxation energy. Light's energies are vertical ones, between the level and that band's edge. They're given where they lie in the gap and both charges keep the carrier on the defect, and don't show that it glows. A width is at half height, for a Gaussian. It takes one vibration along the line for all those in the cell, and so is narrower than they would give wherever soft and stiff ones both take part. A cross-section is for direct capture by many phonons alone, into one final structure, and is the coefficient over √(3kT/m), with the density-of-states mass. It leaves out capture through excited or hydrogen-like states, other vibrations, Auger capture and light, so a real one can be far larger. The carrier is taken to be in its band, though many oxides trap holes by themselves. A host's atom between the sites, with an empty site beside it, has sometimes just swung aside by about 1 Å, with its bonds whole. A small v is a vacancy.", "notes_with_values_in_HSE06_unless_they_name_another_method": ["Some of these results are doubtful; see the notes after them."], "band_gap_eV": {"HSE06": 8.11, "DD-r²SCAN": 10.15, "HISS": 9.45, "r²SCAN": 7.15}, "level_above_valence_band_eV": {"HSE06": 4.88, "DD-r²SCAN": 5.97, "HISS": 5.46, "r²SCAN": 4.18}, "distance_between_the_minima_u½Å": {"HSE06": 1.28, "DD-r²SCAN": 1.31, "HISS": 1.32, "r²SCAN": 1.25}, "longest_move_of_an_atom_Å": {"HSE06": 0.1, "DD-r²SCAN": 0.1, "HISS": 0.1, "r²SCAN": 0.1}, "part_of_each_relaxation_energy_from_ions_beyond_the_cell_eV": 0.39, "states": [{"charge": -1, "net_spin_μB": 1, "structure_in_HSE06": "One Cl lies 0.33 Å from a 4-fold site of O, with 3 Al at 2.17 to 2.33 Å, 1 C at 2.45 Å and 6 O at 2.69 to 2.79 Å. One C lies 0.34 Å from a 4-fold site of O, with 1 O at 1.19 Å and 2 Al at 1.97 to 2.07 Å. A 6-fold site of Al is empty, 1.55 Å from the Cl and 2.07 Å from the C. Those two atoms are 2.45 Å apart. Of the host's other atoms, these have drawn apart: Al–O from 1.97 to 2.68 Å and Al–O from 1.86 to 2.55 Å.", "relaxation_energy_eV": {"HSE06": 1.34, "DD-r²SCAN": 1.44, "HISS": 1.45, "r²SCAN": 1.28}, "phonon_energy_meV": {"HSE06": 71, "DD-r²SCAN": 73, "HISS": 73, "r²SCAN": 71}, "Huang_Rhys_factor": {"HSE06": 17.0, "DD-r²SCAN": 18.0, "HISS": 18.0, "r²SCAN": 16.0}}, {"charge": -2, "net_spin_μB": 0, "structure_in_HSE06": "One Cl lies 0.34 Å from a 4-fold site of O, with 3 Al at 2.16 to 2.35 Å, 1 C at 2.49 Å and 6 O at 2.70 to 2.79 Å. One C lies 0.33 Å from a 4-fold site of O, with 1 O at 1.27 Å and 2 Al at 1.91 to 1.96 Å. A 6-fold site of Al is empty, 1.54 Å from the Cl and 2.08 Å from the C. Those two atoms are 2.49 Å apart. Of the host's other atoms, these have drawn apart: Al–O from 1.97 to 2.64 Å and Al–O from 1.86 to 2.55 Å.", "relaxation_energy_eV": {"HSE06": 1.36, "DD-r²SCAN": 1.45, "HISS": 1.47, "r²SCAN": 1.31}, "phonon_energy_meV": {"HSE06": 70, "DD-r²SCAN": 71, "HISS": 71, "r²SCAN": 69}, "Huang_Rhys_factor": {"HSE06": 18.0, "DD-r²SCAN": 19.0, "HISS": 19.0, "r²SCAN": 17.0}}], "electron_capture": {"reaction": "C_Al–Cl_O(-1) + e⁻ → C_Al–Cl_O(-2)", "centre": "repulsive", "energy_released_eV": {"HSE06": 3.24, "DD-r²SCAN": 4.17, "HISS": 3.98, "r²SCAN": 2.97}, "Marcus's_barrier_eV": {"HSE06": 0.66, "DD-r²SCAN": 1.28, "HISS": 1.09, "r²SCAN": 0.54}, "emitted_light_eV": {"HSE06": 1.88, "DD-r²SCAN": 2.72, "HISS": 2.52, "r²SCAN": 1.66}, "its_width_at_0_K_eV": {"HSE06": 0.78, "DD-r²SCAN": 0.81, "HISS": 0.82, "r²SCAN": 0.77}, "absorbed_light_that_frees_the_carrier_eV": {"HSE06": 4.58, "DD-r²SCAN": 5.62, "HISS": 5.44, "r²SCAN": 4.25}, "doubts_on_the_cross_section": "With the coupling at C_Al–Cl_O(-1) instead, HSE06 gives 1.1e-23 cm².", "direct_multiphonon_cross_section_at_300_K_cm²": {"HSE06": "under 1e-24", "DD-r²SCAN": "under 1e-24", "HISS": "under 1e-24", "r²SCAN": "under 1e-24"}, "in_HSE06": {"coupling_eV_per_u½Å": 0.0003, "coupling_taken_at": "C_Al–Cl_O(-2)", "Sommerfeld_factor_at_300_K": 0.011}}, "hole_capture": {"reaction": "C_Al–Cl_O(-2) + h⁺ → C_Al–Cl_O(-1)", "centre": "attractive", "energy_released_eV": {"HSE06": 4.88, "DD-r²SCAN": 5.97, "HISS": 5.46, "r²SCAN": 4.18}, "barrier_rests_on_an_extended_curve_in": "HSE06", "barrier_on_the_curves_eV": {"HSE06": "over 2.5", "DD-r²SCAN": "over 2.5", "HISS": "over 2.5"}, "Marcus's_barrier_eV": {"HSE06": 2.3, "DD-r²SCAN": "over 2.5", "HISS": "over 2.5", "r²SCAN": 1.61}, "emitted_light_eV": {"HSE06": 3.53, "DD-r²SCAN": 4.53, "HISS": 4.01, "r²SCAN": 2.9}, "its_width_at_0_K_eV": {"HSE06": 0.77, "DD-r²SCAN": 0.8, "HISS": 0.8, "r²SCAN": 0.74}, "absorbed_light_that_frees_the_carrier_eV": {"HSE06": 6.24, "DD-r²SCAN": 7.43, "HISS": 6.93, "r²SCAN": 5.49}, "doubts_on_the_cross_section": "In HSE06 the capture releases over three times its relaxation energy, where one vibration gives far too little, and other routes usually take over. An attractive centre often captures much faster through its hydrogen-like states.", "direct_multiphonon_cross_section_at_300_K_cm²": {"HSE06": "under 1e-24", "DD-r²SCAN": "under 1e-24", "HISS": "under 1e-24", "r²SCAN": "under 1e-24"}, "in_HSE06": {"coupling_eV_per_u½Å": 0.0036, "coupling_taken_at": "C_Al–Cl_O(-1)", "Sommerfeld_factor_at_300_K": 31.0}}, "agreement_between_methods": {"the_level_lies": {"in the gap's upper half": "HSE06, DD-r²SCAN, HISS and r²SCAN"}, "the_lower_barrier_on_the_curves_is": {"the electron's": "HSE06, DD-r²SCAN, HISS and r²SCAN"}, "the_electron's_capture_is": {"inverted": "HSE06, DD-r²SCAN, HISS and r²SCAN"}, "the_hole's_capture_is": {"inverted": "HSE06, DD-r²SCAN, HISS and r²SCAN"}, "range_of_λ_among_the_hybrids_as_percent_of_its_mean": 8}, "atoms_in_HSE06": {"orbital_that_takes_the_carrier": "By Löwdin's projections at x = 0.5 and one k-point, which can make like atoms differ, it has 43% on C1 (mostly p), 28% on O1 (mostly p), 6% on Al1 (mostly p) and 5% on Al2 (mostly p), and 0% on the half of the atoms that is furthest from the defect.", "bonds_and_near_distances_that_change_most_Å_from_-1_to_-2": ["Al2–C1 2.067 → 1.959", "O1–C1 1.192 → 1.274", "Al5–C1 2.397 → 2.324", "Al1–C1 1.968 → 1.905", "Al6–O7 2.014 → 2.076", "Al2–O6 1.811 → 1.870"], "columns": "atom | place at x = 0, in Å from the defect's middle | move to x = 1, in Å | moments at x = 0 and 1, in μB | Bader charges likewise", "nearest_atoms": ["Cl1 | -0.59 0.30 0.97 | -0.01 -0.01 0.01 | 0.03 0.00 | -0.82 -0.84", "C1 | 0.52 0.57 -1.19 | 0.01 -0.01 -0.02 | 0.37 0.00 | 0.32 -0.29", "O1 | 1.58 0.30 -0.72 | 0.06 -0.05 0.05 | 0.29 0.00 | -1.31 -1.41", "Al1 | -0.04 2.21 -0.24 | 0.02 -0.05 -0.08 | 0.08 0.00 | 2.55 2.53", "O2 | -0.98 -2.38 1.10 | -0.01 -0.01 0.00 | 0.00 0.00 | -1.70 -1.70", "O3 | 1.91 -1.03 1.13 | -0.01 -0.03 0.04 | 0.00 0.00 | -1.68 -1.68", "Al2 | -0.03 -0.99 -2.43 | 0.01 0.06 0.08 | 0.07 0.00 | 2.57 2.55", "O4 | 0.83 -2.18 -1.28 | -0.01 -0.03 0.02 | 0.01 0.00 | -1.70 -1.70", "Al3 | -2.50 0.47 2.00 | 0.01 0.00 0.00 | 0.00 0.00 | 2.57 2.57", "O5 | -1.51 -0.90 -1.30 | -0.06 -0.02 0.00 | 0.03 0.00 | -1.67 -1.69", "Al4 | 0.11 1.93 2.49 | 0.00 0.00 -0.04 | 0.00 0.00 | 2.58 2.58", "Al5 | 2.74 0.48 -2.08 | -0.04 -0.04 0.04 | 0.01 0.00 | 2.58 2.58", "Al6 | 2.45 0.48 1.87 | -0.02 0.01 -0.06 | 0.00 0.00 | 2.58 2.59", "O6 | -0.68 -2.40 -3.35 | 0.01 0.02 0.01 | 0.00 0.00 | -1.73 -1.73", "O7 | 3.20 -0.75 3.27 | 0.01 -0.01 0.01 | 0.00 0.00 | -1.73 -1.73"]}, "curves_in_HSE06": {"columns": "x | Q in u½Å | the cell's energy in eV above its own minimum, of C_Al–Cl_O(-1) | of C_Al–Cl_O(-2). Brackets mark a point that the curve leaves out, as one charge's electrons are changing their state there or before it, and a dash one that wasn't obtained.", "points": ["-1.57 | -2.01 | 2.608 | 6.499", "-1.16 | -1.49 | 1.407 | 4.612", "-0.77 | -0.99 | 0.607 | 3.070", "-0.38 | -0.49 | 0.145 | 1.850", "0.00 | 0.00 | 0.000 | 0.966", "0.25 | 0.32 | 0.061 | 0.541", "0.50 | 0.64 | 0.242 | 0.240", "0.75 | 0.96 | 0.539 | 0.060", "1.00 | 1.28 | 0.948 | 0.000", "1.38 | 1.77 | 1.785 | 0.139", "1.80 | 2.30 | 2.962 | 0.599", "2.22 | 2.85 | 4.427 | 1.398", "2.67 | 3.42 | (6.164) | 2.598"]}, "host_crystal": {"primitive_cell_Å": ["-4.7596 0.0000 0.0000", "2.3798 -4.1219 0.0000", "-2.3798 1.3740 4.3321"], "supercell_matrix": [[-2, -3, -1], [0, 2, -1], [3, 0, -1]], "nearest_image_Å": 12.7, "means_over_directions_in_r²SCAN": {"optical_permittivity": 3.1, "static_permittivity": 10.1, "mean_longitudinal_optical_phonon_meV": 108}, "masses_of_one_band_and_valley_in_HSE06": {"electron": {"density_of_states": 0.38, "harmonic_mean": 0.38}, "hole": {"density_of_states": 2.1, "harmonic_mean": 0.9}}}, "notes_on_the_results": {"notes_with_values_in_HSE06_unless_they_name_another_method": ["This C_Al–Cl_O(-1) lies 0.30 eV above the lowest that was found at that charge, and so is metastable. The level between the two charges' lowest states is at 5.17 eV from the valence band's edge.", "C_Al–Cl_O(-1) is never the lowest charge (a negative U), by at least 0.16 eV: 0 and -2 are equal at 5.34 eV from the valence band's edge.", "The search for starts, in HSE06 or r²SCAN, met a state well under its own lowest C_Al–Cl_O(-2), at this charge or another, in which the host had rearranged further or another defect had formed. That state wasn't taken as a start."]}, "run_times": ["HSE06 relaxation and search for lower electronic states in our DFT code, 4 runs (190 atoms): 24 to 43 s each on one H100.", "HSE06 in our DFT code: both charges' relaxations, the points of both curves, and the searches for lower electronic states (190 atoms): 154 s on one H100.", "HSE06 relaxation of the perfect supercell, and band edges in the primitive cell, in our DFT code (190 atoms): 22 s on one H200.", "HSE06 electron–phonon couplings with the band edges in our DFT code (190 atoms): 102 s on one H100.", "DD-r²SCAN in our DFT code: both charges' relaxations, the points of both curves, and the searches for lower electronic states (190 atoms): 218 s on one H100.", "DD-r²SCAN relaxation of the perfect supercell, and band edges in the primitive cell, in our DFT code (190 atoms): 14 s on one H200.", "HISS in our DFT code: both charges' relaxations, the points of both curves, and the searches for lower electronic states (190 atoms): 290 s on one H100.", "HISS relaxation of the perfect supercell, and band edges in the primitive cell, in our DFT code (190 atoms): 28 s on one H200.", "r²SCAN in our DFT code: both charges' relaxations, the points of both curves, and the searches for lower electronic states (190 atoms): 780 s on 32 vCPUs (AMD EPYC 9755).", "r²SCAN relaxation of the perfect supercell, and band edges in the primitive cell, in our DFT code (190 atoms): 12 s on 32 vCPUs (AMD EPYC)."]}